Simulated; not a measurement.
{"formula": "Cs2SiP2", "space_group": "Ibam", "property": "Seebeck coefficient against doping and temperature", "of": {"carriers": "holes"}, "method": {"name": "Boltzmann equation at a constant relaxation time, on r²SCAN's bands with spin–orbit coupling and without rVV10", "program": "The DFT code and BoltzTraP2 26.3.1", "known_error": "In our only tests with gaps over 1 eV in r²SCAN, on three oxides and TiCoSb, whose gaps reach 2.2 eV, it fell short of all 14 measured coefficients, typically by a third."}, "notes": ["BoltzTraP2 interpolated the bands from 324 k-points that symmetry leaves distinct, and misses further points near the edges by about 1 meV.", "Each mass is that of one parabolic band with as many holes and the same conductivity or Seebeck coefficient.", "The values without an axis are for grains of all orientations side by side.", "While one sign of carrier conducts, the coefficient depends on how the relaxation time changes with energy, and not on its length. The second set of values has scattering in proportion to the density of states, which in doped crystals missed measurements by more, nearly always falling short, and sometimes had the wrong sign.", "The highest power factor is sought among the dopings of 10¹⁷ to 10²¹ per cm³ that give the coefficient the carriers' own sign, and leave the Fermi level within 0.5 eV of the gap.", "Doping only moves the Fermi level in the static crystal's bands, which is crude at 10²¹ per cm³. Phonon drag and polarons are left out, and whether the crystal can be so doped or so heated isn't calculated.", "The remaining notes are on the crystal's structure and ground state.", "The gap in r²SCAN+rVV10 is typically 20 to 30% too narrow, by our tests."], "caution": "Some of these results are doubtful; see the notes after them.", "structure": {"cell": {"a": 7.413, "b": 14.144, "c": 6.171}, "sites": [["Cs", "8j", 0.1624, 0.351, 0], ["Si", "4a", 0, 0, 0.25], ["P", "8j", 0.153, 0.0874, 0]], "relaxed_in": "r²SCAN+rVV10", "starting_structure": "a measured one from the Crystallography Open Database"}, "values": {"net_doping_per_cm3": [1e+18, 1e+19, 1e+20, 1e+21], "seebeck_coefficient_microvolt_per_K": {"300 K": [495, 300, 130, 46], "600 K": [600, 403, 217, 74], "900 K": [658, 460, 267, 94]}, "seebeck_coefficient_with_scattering_by_density_of_states_microvolt_per_K": {"300 K": [434, 241, 77, 36], "600 K": [529, 332, 147, 61], "900 K": [592, 395, 206, 78]}, "seebeck_coefficient_by_axis_microvolt_per_K": {"a": {"300 K": [486, 290, 114, -19], "600 K": [563, 365, 173, 0], "900 K": [605, 407, 211, 35]}, "b": {"300 K": [490, 294, 120, -12], "600 K": [571, 374, 182, 4], "900 K": [611, 414, 217, 28]}, "c": {"300 K": [499, 304, 136, 57], "600 K": [615, 418, 233, 86], "900 K": [675, 477, 284, 104]}}, "conductivity_over_relaxation_time_1e18_per_ohm_m_s": {"300 K": [0.032, 0.31, 2.9, 19], "600 K": [0.027, 0.27, 2.5, 18], "900 K": [0.023, 0.23, 2.2, 17]}, "conductivity_over_relaxation_time_by_axis_1e18_per_ohm_m_s": {"a": {"300 K": [0.014, 0.14, 1.2, 3.3], "600 K": [0.01, 0.1, 0.89, 2.9], "900 K": [0.0069, 0.069, 0.62, 2.6]}, "b": {"300 K": [0.019, 0.19, 1.7, 5.8], "600 K": [0.015, 0.14, 1.3, 5.0], "900 K": [0.01, 0.1, 0.94, 4.2]}, "c": {"300 K": [0.061, 0.61, 5.8, 48], "600 K": [0.055, 0.55, 5.4, 47], "900 K": [0.051, 0.51, 5.0, 44]}}, "undoped_seebeck_coefficient_microvolt_per_K": {"900 K": -161}, "undoped_seebeck_coefficient_with_scattering_by_density_of_states_microvolt_per_K": {"900 K": 420}, "undoped_seebeck_coefficient_by_axis_microvolt_per_K": {"a": {"900 K": -592}, "b": {"900 K": -373}, "c": {"900 K": 29}}, "undoped_conductivity_over_relaxation_time_1e18_per_ohm_m_s": {"900 K": 0.00049}, "undoped_conductivity_over_relaxation_time_by_axis_1e18_per_ohm_m_s": {"a": {"900 K": 0.00027}, "b": {"900 K": 0.00029}, "c": {"900 K": 0.00093}}, "undoped_carriers_of_each_sign_per_cm3": {"900 K": 9700000000000000.0}, "fermi_level_below_the_valence_band_top_eV": {"300 K": [-0.08, -0.02, 0.06, 0.24], "600 K": [-0.23, -0.11, 0.02, 0.24], "900 K": [-0.4, -0.23, -0.04, 0.22]}, "conductivity_mass_in_electron_masses": {"300 K": [0.89, 0.9, 0.97, 1.5], "600 K": [1.1, 1.1, 1.1, 1.6], "900 K": [1.2, 1.2, 1.3, 1.7]}, "seebeck_mass_in_electron_masses": {"300 K": [1.0, 1.0, 1.1, 1.5], "600 K": [1.1, 1.2, 1.2, 1.3], "900 K": [1.2, 1.2, 1.2, 1.1]}, "highest_power_factor_over_relaxation_time_1e10_W_per_m_K2_s": {"300 K": 4.9, "600 K": 14, "900 K": 20}, "doping_at_that_power_factor_per_cm3": {"300 K": 1e+20, "600 K": 3e+20, "900 K": 4e+20}, "seebeck_coefficient_at_that_power_factor_microvolt_per_K": {"300 K": 127, "600 K": 137, "900 K": 166}, "gap_of_these_bands_eV": 1.62}, "ground_state": {"method": "r²SCAN+rVV10", "program": "dft", "energy_above_hull_meV_per_atom": 0, "magnetic_order": "none"}, "notes_on_the_results": {"notes": ["The bands have a gap of 1.62 eV, against a gap of 1.62 eV without spin–orbit coupling.", "Within 0.3 eV of their top, the valence bands have maxima at the zone-boundary point k = (0, 1, 0) (one valley). Here k is in the reciprocal axes of the conventional cell. Valleys with a barrier of under 15 meV between them count as one.", "The undoped values hang on the gap, and the coefficient above all on the assumption that electrons and holes have the same relaxation time. At 900 K the two sets disagree even in its sign, so the bands alone don't settle it. At 900 K they hold only for a perfect crystal, since a real one's defects can outnumber so few carriers. At 900 K the coefficient can be tens of μV/K off, since the sums count no state over 18 kT from the Fermi level. At 300 and 600 K the gap is too wide for the sums to give them."]}, "run_times": {"this_property": ["r²SCAN single point, 2 runs (10 atoms): 7 s (32 k-points) and 10 s (135 k-points) on 4 vCPUs (AMD EPYC).", "r²SCAN single point with band energies, 3 runs (10 atoms, 32 k-points): from 10 s (bands at 23 k-points) to 19 s (bands at 49 k-points) on 4 vCPUs (AMD EPYC), summing to 43 s.", "r²SCAN+SOC single point with band energies, 3 runs (10 atoms, 32 k-points): from 11 s (bands at 30 k-points) to 40 s (bands at 172 k-points) on 16 vCPUs (AMD EPYC), summing to 87 s.", "BoltzTraP2, band interpolation and Boltzmann transport (10 atoms, 9 bands, 324 irreducible k-points): 4 s on 4 vCPUs (AMD EPYC).", "BoltzTraP2, band interpolation and search for valleys (10 atoms, 9 bands, 324 irreducible k-points): 3 s on 4 vCPUs (AMD EPYC).", "Together these used 28 vCPU-minutes."]}}